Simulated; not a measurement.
{"formula": "Li2ThI6", "space_group": "P-31c", "property": "electric field gradients and quadrupole couplings", "method": {"name": "r²SCAN+rVV10", "program": "dft", "known_error": "In our tests on 74 crystals, 83 quadrupole couplings of various elements lay typically 10% from the measured ones, and within 25% four times in five, though small ones can be far off."}, "notes": ["The gradients are for atoms at rest. Vzz is the tensor's principal value of largest size. A coupling is the size of eQVzz/h, for the isotope's tabulated quadrupole moment Q (Stone, IAEA, INDC(NDS)-0833, 2021). A site's number counts its element's sites in the structure's order.", "Spin–orbit coupling is left out, which can move the gradients at and beside Th and I. In our tests it moved some heavy elements' by next to nothing, and Bi's in Bi₂Se₃ by over half.", "We haven't compared a gradient at Th with measurement, so the known error doesn't cover it.", "The remaining notes are on the crystal's structure and ground state.", "The gap of a halide in r²SCAN+rVV10 is typically 25 to 35% too narrow, by our tests.", "With spin–orbit coupling a gap in r²SCAN+rVV10 is usually too narrow, so it needn't be nearer the real one than the gap without."], "structure": {"cell": {"a": 7.434, "c": 13.926}, "sites": [["Li", "2a", 0, 0, 0.25], ["Li", "2c", "1/3", "2/3", 0.25], ["Th", "2d", "2/3", "1/3", 0.25], ["I", "12i", 0.0068, 0.3334, 0.1247]], "relaxed_in": "r²SCAN+rVV10", "starting_structure": "a guess, made by putting other elements into another crystal's structure, and relaxing or resizing it with learned potentials"}, "values": {"sites": {"Li1": {"Vzz_1e21_V_per_m2": 0.0}, "Li2": {"Vzz_1e21_V_per_m2": 0.0}, "Th": {"Vzz_1e21_V_per_m2": 2.24, "asymmetry": 0.0, "isotope": "229Th", "quadrupole_coupling_size_MHz": 168, "highest_NQR_line_MHz": 50.5}, "I": {"Vzz_1e21_V_per_m2": 5.79, "asymmetry": 0.22, "Vzz_axis": "towards a neighbouring Th", "isotope": "127I", "quadrupole_coupling_size_MHz": 96.3, "highest_NQR_line_MHz": 28.6}}}, "ground_state": {"method": "r²SCAN+rVV10", "program": "dft", "energy_above_hull_meV_per_atom": 0, "magnetic_order": "none"}, "notes_on_the_results": {"notes": ["By Löwdin's projections, I's p orbital along the axis of Vzz holds 1.71 electrons, and the two across it 1.83 each on average. These counts move charge from anions to cations, so they compare only between sites with like neighbours, and to about 0.03 electron. In our tests an imbalance of under 0.2 electron followed the gradient poorly.", "At Li1 and Li2, Vzz is under 0.005 in size, and is counted as zero."]}, "run_times": {"this_property": ["r²SCAN+rVV10 single point with electric field gradients (18 atoms, 75 k-points): 6 s on 16 vCPUs (AMD EPYC).", "r²SCAN+rVV10 single point (18 atoms, 75 k-points): 26 s on 16 vCPUs (Intel Xeon).", "Together these used 8.5 vCPU-minutes."]}}